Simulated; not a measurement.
{"formula": "Mg30ZnCoO32", "space_group": "P4/mmm", "property": "relaxed structure and formation energy", "method": {"name": "r²SCAN+U (U = 2.3 eV on Co)", "program": "dft", "known_error": "On oxides and halides with a U in our tests, it missed measured formation enthalpies by 0.03 eV per atom and volumes by 1% on average. Its competing phases and elements may have used any of our builds. Put on one zero, their energies agreed within 0.13 meV per atom in nine of ten, but about one magnetic run in fifty ended in another state."}, "notes": ["A learned potential took the relaxation's first steps, and DFT finished it. No distortion of lower symmetry was looked for, except any that an order of spins or orbitals brings, so the crystal may be unstable against one.", "The hull is built from a list of measured and predicted phases of these elements, in the same method. Most of those were relaxed by a learned potential and then loosely by DFT, which in a few left the potential's cell as it was.", "The energies of the metals with a U, and of O₂, F₂ and Cl₂, each have a shift that is fitted to measured formation enthalpies.", "A label such as Mg1 counts that element's sites, in the structure's order.", "The formation energy is relative to hcp Mg, hcp Zn, Co's fitted energy and O₂'s fitted energy.", "In our tests on oxides, the gap in r²SCAN with a U missed measured ones by 0.5 eV on average, and was about as often too wide as too narrow.", "r²SCAN+U can choose the wrong magnetic order, or give one to a crystal that really has none."], "caution": "Some of these results are doubtful; see the notes after them.", "values": {"formation_energy_eV_per_atom": -2.946, "energy_above_hull_meV_per_atom": 3, "band_gap_eV": 3.64, "density_g_per_cm3": 3.8, "volume_Å3_per_atom": 9.32, "magnetic_order": "ferromagnetic", "kind_of_order_is_decided_in_this_method": false, "net_moment_μB_per_formula_unit": 3.0, "dimensions_of_bonding": 3, "is_polar": false, "nearest_neighbours_Å": {"Mg–O": 2.08, "Co–O": 2.13, "Zn–O": 2.13}, "neighbours": {"Mg1, Mg2, Mg3, Mg4, Mg5, Mg6, Mg7 and Mg8": "6 O at 2.08 to 2.11 Å [MgO₆ octahedron]", "Zn": "6 O at 2.13 Å [ZnO₆ octahedron]", "Co": "6 O at 2.13 Å [CoO₆ octahedron]", "O1 and O5": "5 Mg at 2.08 to 2.10 Å and 1 Zn at 2.13 Å", "O2 and O7": "5 Mg at 2.08 to 2.10 Å and 1 Co at 2.13 Å", "O3, O4, O6 and O8": "6 Mg at 2.10 to 2.11 Å"}, "shortest_distances_of_other_pairs_Å": {"Mg–Co": 2.97, "Mg–Mg": 2.98, "Mg–Zn": 2.98}, "lowest_mixture_of_other_formulas": [{"formula": "MgO", "space_group": "Fm-3m", "share_of_atoms": 0.844, "formation_energy_eV_per_atom": -3.047, "structure_is_from": "the Materials Project"}, {"formula": "Mg3CoO4", "space_group": "Pm-3m", "share_of_atoms": 0.125, "formation_energy_eV_per_atom": -2.597, "structure_is_from": "the Materials Project"}, {"formula": "ZnO", "space_group": "P6_3mc", "share_of_atoms": 0.031, "formation_energy_eV_per_atom": -1.71, "structure_is_from": "the Materials Project"}], "energy_above_that_mixture_meV_per_atom": 3}, "structure": {"cell": {"a": 8.417, "c": 8.417}, "sites": [["Mg", "1a", 0, 0, 0], ["Mg", "1c", 0.5, 0.5, 0], ["Mg", "2e", 0, 0.5, 0.5], ["Mg", "2f", 0, 0.5, 0], ["Mg", "4j", 0.25, 0.25, 0], ["Mg", "4k", 0.25, 0.25, 0.5], ["Mg", "8s", 0.25, 0, 0.2501], ["Mg", "8t", 0.25, 0.5, 0.2501], ["Zn", "1b", 0, 0, 0.5], ["Co", "1d", 0.5, 0.5, 0.5], ["O", "2g", 0, 0, 0.2471], ["O", "2h", 0.5, 0.5, 0.247], ["O", "4i", 0, 0.5, 0.2497], ["O", "4l", 0.2501, 0, 0], ["O", "4m", 0.2526, 0, 0.5], ["O", "4n", 0.2499, 0.5, 0], ["O", "4o", 0.2473, 0.5, 0.5], ["O", "8r", 0.25, 0.25, 0.2504]], "relaxed_in": "r²SCAN+U (U = 2.3 eV on Co)", "before_relaxation": {"source": "a calculated one from the Materials Project", "space_group": "P4/mmm", "cell": {"a": 8.523, "c": 8.511}, "sites": [["Mg", "1a", 0, 0, 0], ["Mg", "1c", 0.5, 0.5, 0], ["Mg", "2e", 0, 0.5, 0.5], ["Mg", "2f", 0, 0.5, 0], ["Mg", "4j", 0.25, 0.25, 0], ["Mg", "4k", 0.2505, 0.2505, 0.5], ["Mg", "8s", 0.25, 0, 0.2502], ["Mg", "8t", 0.25, 0.5, 0.2506], ["Zn", "1b", 0, 0, 0.5], ["Co", "1d", 0.5, 0.5, 0.5], ["O", "2g", 0, 0, 0.2465], ["O", "2h", 0.5, 0.5, 0.2496], ["O", "4i", 0, 0.5, 0.2495], ["O", "4l", 0.2503, 0, 0], ["O", "4m", 0.2532, 0, 0.5], ["O", "4n", 0.2504, 0.5, 0], ["O", "4o", 0.2471, 0.5, 0.5], ["O", "8r", 0.2501, 0.2501, 0.2503]]}}, "notes_on_the_results": {"notes": ["Through its 6 O, each Mg shares edges with 10 to 12 Mg, 0 to 1 Zn and 0 to 1 Co, and corners with 2 to 6 Mg (Mg–O–Mg 179 to 180°), 0 to 2 Zn and 0 to 2 Co. Through its 6 O, Zn shares edges with 12 Mg, and corners with 6 Mg. Through its 6 O, Co shares edges with 12 Mg, and corners with 6 Mg.", "The magnetic order is undecided, since the lowest states are too close to rank with confidence. The spins lie 8.4 Å or more apart and hardly couple, so they would be paramagnetic at all but the lowest temperatures.", "Occupations of the d shells' natural orbitals, out of 1 for each spin, with U = 2.3 eV on Co: Co, majority 1.00 × 5 and minority 0.99 × 2, 0.13 × 2, 0.05.", "The electrons with a U may settle in several states, and this is the lowest that a search found in this cell. The orbitals with a U have less symmetry than the starting structure, and the atoms were free to follow.", "Whether the band gap is direct is left open, since the calculated cell is nearly 32 copies of a smaller one, whose bands it folds together."]}, "run_times": {"relaxation_and_ground_state": ["The learned potential PET-OMat, first guess at the structure, which DFT may not use (64 atoms): 11 s on 4 vCPUs (AMD EPYC).", "r²SCAN+U single point (64 atoms, 3×3×3 k-mesh, spin-polarised): 34 s on 16 vCPUs (AMD EPYC).", "r²SCAN+U search for the lowest filling of the orbitals (64 atoms, 4 k-points, spin-polarised, light settings): 3.7 min on 16 vCPUs (Intel Xeon).", "r²SCAN+U search for the lowest filling of the orbitals (64 atoms, 4 k-points, spin-polarised, light settings): 63 s on 4 vCPUs (Intel Xeon).", "r²SCAN+U single point, 14 runs: from 8 s (64 atoms, 18 k-points, light settings) to 39 s (64 atoms, 18 k-points, spin-polarised, light settings) on 16 vCPUs, summing to 4.7 min.", "r²SCAN+U relaxation, 5 runs (spin-polarised): from 42 s (64 atoms, 16 k-points, 4 steps) to 5.0 min (128 atoms, 48 k-points, 2 steps) on 16 vCPUs (AMD EPYC), summing to 9.5 min.", "r²SCAN+U single point with band energies, 2 runs (64 atoms, 96 k-points, spin-polarised): 1.8 min (bands at 48 k-points) and 2.1 min (bands at 62 k-points) on 16 vCPUs.", "Together these used 6.0 vCPU-hours."]}}